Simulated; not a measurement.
{"formula": "PbCO3", "space_group": "Pnma", "property": "point defect", "of": {"defect": "Pb vacancy"}, "method": {"name": "r²SCAN supercell at one k-point, searched from several starting structures in PBEsol, corrected for its size, and set against HSE06's band edges", "program": "VASP 6.6.1, with our DFT code for the band edges and the permittivity, and pydefect 0.10.1 for the correction"}, "notes": ["Charges from +2 to −2 were calculated, in a supercell of 80 atoms whose images lie 10.5 Å apart. There, at one mean-value k-point, away from Γ, VASP relaxed 39 defect structures with PBEsol, and then, with r²SCAN, the best at each charge that the defect held. A relaxation stops, often at its first step in the second functional, once it is predicted to gain under 4 meV more in the first or 8 meV in the second, and that gain is counted. One that runs out of steps may have up to 50 meV left. The size correction (after Kumagai and Oba) uses a static permittivity of 20 to 34 by axis.", "The band edges are HSE06's, by our DFT code, 4.6 eV apart. Aligned by the mean electrostatic potential, HSE06's valence-band top lies 0.52 eV below r²SCAN's, and its conduction-band bottom 0.30 eV above r²SCAN's, whose gap is 3.81 eV with the supercell's settings. These values leave out spin–orbit coupling, which narrows the ground state's gap by 0.27 eV. Unless it is said below, a deep level stays put while those edges move, so its depth changes by that edge's shift.", "The remaining notes are on the crystal's structure and ground state.", "The gap in r²SCAN is typically 20 to 30% too narrow, by our tests.", "With spin–orbit coupling a gap in r²SCAN is usually too narrow, so it needn't be nearer the real one than the gap without."], "caution": "Some of these results are doubtful; see the notes after them.", "structure": {"cell": {"a": 6.094, "b": 5.189, "c": 8.529}, "sites": [["Pb", "4c", 0.2459, 0.25, 0.0831], ["C", "4c", 0.0886, 0.25, 0.7397], ["O", "4c", 0.097, 0.25, 0.5888], ["O", "8d", 0.0906, 0.0351, 0.8155]], "relaxed_in": "r²SCAN", "starting_structure": "a calculated one from the Materials Project"}, "values": {"stable_charges": null, "transition_levels": null, "formation_energy_with_fermi_level_at_valence_band_top_eV": null, "formation_energy_with_fermi_level_in_mid_gap_eV": null}, "ground_state": {"method": "r²SCAN", "program": "our DFT code", "energy_above_hull_meV_per_atom": 0, "magnetic_order": "none"}, "notes_on_the_results": {"notes": ["The defect's levels aren't settled, since at a charge of +2 the whole cell rearranged. Started from the same rearrangement, the perfect supercell gains nothing that matters in PBEsol, so the rearrangement is the defect's own, and reaches too far for this cell.", "The study goes on without counting those runs of the defect, so none of the numbers below is settled. As the Fermi level rises through the gap, the defect's charge goes from 0 to −1, then −2. (0/−1) isn't settled: at a charge of 0, a further hole may well be held like the one before it, but this method can't show by how much. (−1/−2) lies 1.41 eV above the valence-band top and 3.22 eV below the conduction-band bottom: its hole traps itself on and around one O (one with 1 C and 2 Pb neighbours). That comes from the closed shell's own orbital, counted from the band edge, which avoids the self-interaction that spreads such a carrier. This level moves with that edge, so HSE06's shift is no part of its depth. It isn't known whether the defect can turn positive.", "At a charge of −2, its 9 nearest O (at first 2.59 to 2.77 Å away) move about 0.2 Å outwards, and its 3 nearest C (at first 3.09 Å away) move about 0.15 Å outwards. At a charge of −1 the defect has the trapped hole. 57% of its orbital is on one O, with 40% in all on two more O nearby. The first O's bond to C, of 1.28 Å, hardly changes, and its 2 bonds to Pb, of 2.48 to 2.64 Å, lengthen by between 0.34 and 0.49 Å. The O moves 0.40 Å relative to those neighbours.", "Formation energy, not settled: 0.34 eV with the Fermi level in mid-gap (3.53 eV or less at the valence-band top and −4.29 eV at the conduction-band bottom), under the conditions of growth that favour the defect most, with a chemical potential, counted from the element at 0 K, of −2.27 eV for Pb, in equilibrium with O₂ gas at 1000 K and 1 bar and solid CO₂ from the Materials Project. Under the conditions that favour it least, it costs 2.08 eV more. Where the energy is below zero, the defect would form until it had moved the Fermi level.", "At a charge of −1 the defect can capture an electron from the conduction-band bottom, which frees 3.22 eV. Its luminescence isn't settled, since its levels aren't, so these numbers are only for information. The atoms then move, by 6.4 amu^½ Å in mass-weighted distance, and give 1.47 eV to phonons, so the emission peaks at 1.74 eV. Of that relaxation, 0.46 eV is the correction for the cell's size, mostly for the ions' polarisation beyond it. The motion and its forces are only those within the cell. By the forces that set off that motion, the phonons' mean energy is 70 meV, and so the Huang–Rhys factor is 21. That makes the band 0.76 eV wide at half its height in the cold, and 0.81 eV at 300 K. The two states' parabolas cross 0.51 eV up, which is the classical barrier to capture without light. Any error in HSE06's gap passes into these energies.", "At a charge of +2, +1 and 0 at least one starting structure didn't settle, or rearranged the whole cell, and is left out. At a charge of 0 or above, the vacancy's holes can bond the anions around it in many ways. So further starting structures brought those anions together, or moved one towards the empty site. The most promising new structures, if any, were also relaxed in r²SCAN, and count where it finds them clearly lower. A still lower one isn't ruled out.", "These further numbers aren't settled. A state at a charge of +2 isn't counted, since the whole cell rearranged. If it is counted, then by r²SCAN's own states, at +2, 0 and −2, without the trapped one, (+2/−2) lies 0.84 eV above the valence-band top.", "The remaining notes are on the crystal's structure and ground state.", "The crystal's relaxation began in space group P2_1/c with 20 atoms in the primitive cell, and ended within 0.03 Å of the higher symmetry of space group Pnma."], "on_the_method": {"known_error": "This sort of defect wasn't checked systematically, but donors' levels deeper than 0.1 eV were 0.4 eV from measured ones on average, and anion vacancies' 0.6 eV; formation energies were 0.5 eV off for Schottky and Frenkel pairs, nearly all in halides, and a like calculation of neutral oxygen vacancies was 0.8 eV off."}}, "run_times": {"this_property": ["Our DFT code, r²SCAN single point, 2 runs (20 atoms): 13 s (36 k-points) and 24 s (144 k-points) on 4 vCPUs (AMD EPYC).", "Our DFT code, HSE06 single point with band energies (20 atoms, 24 k-points, bands at 1 k-point): 44 s on 16 vCPUs (AMD EPYC).", "Our DFT code, r²SCAN single point with band energies (20 atoms, 90 k-points, bands at 4 k-points): 19 s on 4 vCPUs (AMD EPYC).", "Our DFT code, r²SCAN DFPT Γ-point phonons, permittivity and Born charges with their ground state (20 atoms, 36 k-points, further k-points of its own for the field's response): 36 s on 16 vCPUs (AMD EPYC).", "pydefect, finite-size charge corrections, 41 runs: 2 to 7 s each on 4 vCPUs, summing to 1.7 min.", "Its runs, timed or not, include those on the perfect crystal, and any on an element, but not those behind its hull of competing phases."]}}